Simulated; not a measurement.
{"formula": "CuPdF4", "space_group": "P2_1/c", "property": "electronic permittivity and Born charges", "method": {"name": "HSE06 perturbation theory, with the ions held, on the structure from r²SCAN, in its magnetic order", "program": "dft", "known_error": "In our tests of HSE06 on 15 magnetic insulators, beside four in which it gave no value or didn't finish, the electronic permittivity was typically 6% from the measured one, and no crystal's mean error was much over 10%, except in two compounds of Eu, whose values were 20 and 51% too high, but no tested crystal was made of layers or chains."}, "notes": ["The indices and the reflectance, at normal incidence, hold well below the gap and above the vibrations, and the polarisability is by Clausius and Mossotti's relation. A single permittivity is a mean over directions, and the single index and the reflectance follow from the mean electronic permittivity. The principal indices are listed lowest first, and the birefringence is their spread.", "Tensors have x along a and y in the plane of a and b, and a Born tensor is that of the atom at its site's listed position, with a row for each direction of the field. An element's sites are numbered in the structure's order.", "The structure's stability wasn't tested in HSE06.", "The remaining notes are on the crystal's structure and ground state.", "r²SCAN can choose the wrong magnetic order, or give one to a crystal that really has none."], "caution": "Some of these results are doubtful; see the notes after them.", "values": {"electronic_permittivity": 2.81, "refractive_index": 1.68, "principal_refractive_indices": [1.566, 1.694, 1.761], "birefringence": 0.196, "reflectance_below_the_gap": 0.064, "electronic_polarisability_Å3_per_formula_unit": 7.04, "electronic_permittivity_tensor": [[3.1, 0, 0.05], [0, 2.87, 0], [0.05, 0, 2.46]], "born_charges_e": [{"site": "Cu", "mean": 2.2, "tensor": [[2.7, 0.29, 0.06], [-0.08, 2.24, -0.62], [0.04, -0.24, 1.66]]}, {"site": "Pd", "mean": 2.0, "tensor": [[2.45, 0.33, 0.11], [0.16, 2.16, -0.67], [0.13, -0.57, 1.38]]}, {"site": "F1", "mean": -1.05, "tensor": [[-1.34, 0.61, -0.14], [0.56, -1.01, -0.12], [-0.15, -0.04, -0.82]]}, {"site": "F2", "mean": -1.04, "tensor": [[-1.23, -0.65, 0.05], [-0.68, -1.19, 0.16], [0.07, 0.19, -0.71]]}]}, "structure": {"cell": {"a": 5.323, "b": 4.39, "c": 6.949, "beta": 105.1}, "sites": [["Cu", "2a", 0, 0, 0], ["Pd", "2d", 0.5, 0, 0.5], ["F", "4e", 0.1489, 0.1818, 0.3763], ["F", "4e", 0.3331, 0.6623, 0.6075]], "relaxed_in": "r²SCAN", "starting_structure": "a calculated one from the Open Quantum Materials Database"}, "ground_state": {"method": "r²SCAN", "program": "dft", "energy_above_hull_meV_per_atom": 57, "magnetic_order": "ferromagnetic", "kind_of_order_is_decided_in_this_method": false}, "notes_on_the_results": {"notes": ["Light that passes straight through the layers has indices of 1.694 and 1.760, which differ by 0.065.", "Where the gap without exact exchange is narrow or closed, as it is here, HSE06's electronic permittivity can be far off.", "The remaining notes are on the crystal's structure and ground state.", "The magnetic order is undecided, since the lowest states are too close to rank with confidence.", "The gap depends on the order: in r²SCAN and on the same k-points, another state, with opposed spins and no net moment, has a gap that is 0.20 eV wider.", "Without a U, the gap in r²SCAN of a compound with moments on an open d shell can be several times too narrow."]}, "run_times": {"this_property": ["HSE06 single point (12 atoms, 60 k-points, spin-polarised): 45 s on 16 vCPUs (Intel Xeon).", "HSE06 DFPT permittivity and Born charges with their ground state (12 atoms, 60 k-points, further k-points of its own for the field's response, spin-polarised): 5.2 min on 32 vCPUs (Intel Xeon).", "Together these used 3.0 vCPU-hours."]}}